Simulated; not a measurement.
{"formula": "Mn4Co3Rh", "space_group": "I4/mmm", "property": "magnetic moments under pressure", "method": {"name": "r²SCAN, from cells of slightly less and more volume with the shape and atoms relaxed, at 0 K", "program": "dft", "known_error": "In our tests of r²SCAN on three strongly magnetic metals, the net moment's fall with pressure was within 12% of the measured one in two of them, but three times too small in YFe₂, and in 29 crystals whose d ln m/d ln V was 1 or more, another meta-GGA found no magnetic order in half, and typically differed by a factor of two in the rest."}, "notes": ["r²SCAN can give V, Cr or Mn moments that are too large, or that the real metal lacks, and may then make it far too soft. In one test, on ten metals in which a third or more of the atoms were of those elements and had at least 1 μB, three bulk moduli were 24 to 43% below the measured ones, and the rest within 18%.", "The remaining notes are on the crystal's structure and ground state.", "r²SCAN puts the magnetic metals Cr, Fe and Co too low in energy beside many of their compounds, so one that has been made can seem unstable, most of all where that element is among its competing phases.", "r²SCAN can give a metal moments that are too large, or that the real one lacks, and can choose the wrong order.", "r²SCAN's large moments on Mn made several metals' volumes over 5% too large in our tests."], "values": {"log_moment_slope_with_log_volume": 0.33, "hydrostatic_bulk_modulus_GPa": 194}, "structure": {"cell": {"a": 4.085, "c": 11.617}, "sites": [["Mn", "8g", 0, 0.5, 0.1292], ["Co", "2a", 0, 0, 0], ["Co", "4e", 0, 0, 0.2497], ["Rh", "2b", 0, 0, 0.5]], "relaxed_in": "r²SCAN", "starting_structure": "a calculated one from the Alexandria database"}, "ground_state": {"method": "r²SCAN", "program": "dft", "energy_above_hull_meV_per_atom": 78, "magnetic_order": "ferromagnetic"}, "notes_on_the_results": {"notes": ["With 2% less and more volume (steps of 0.02 in ln V), and the shape and atoms relaxed, in the same magnetic order, the pressure changes by +4.09 and −3.67 GPa, which is a bulk modulus of 194 GPa. Each 1% of volume changes a by 0.33% and c by 0.34%.", "The integral of the spin density's size, which is 2.25 μB per atom, changes by −0.64% when squeezed and by +0.68% when stretched, so d ln m/d ln V is 0.33. The net moment changes by −0.054 and +0.065 μB per formula unit."]}, "run_times": {"this_property": ["r²SCAN relaxation in a fixed cell, 5 runs (8 atoms, 864 k-points, spin-polarised): from 14 s (1 step) to 18 s (2 steps) on 16 vCPUs (Intel Xeon), summing to 80 s."]}}